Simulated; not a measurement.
{"formula": "TlZnPuS3", "space_group": "Cmcm", "property": "band gap", "method": {"name": "HSE06, without phonons or spin–orbit coupling", "program": "dft", "known_error": "We have no test on such magnets, and in our tests on four magnetic dioxides of actinides HSE06 missed the measured gap by 0.3 eV on average."}, "notes": ["The least direct gap is taken within one spin.", "HSE06's band edges were sought on its k-mesh, at points where the ground state's bands lie at or near their edges, and where its own levels pointed to a narrower gap. So a place that symmetry doesn't fix is usually taken from those bands, and is only rough.", "Spin–orbit coupling, which is left out, splits a partly filled f shell, and may change this gap markedly.", "Coordinates of k are in the reciprocal axes of the conventional cell.", "The remaining notes are on the crystal's structure and ground state.", "A partly filled 5f shell has several states in r²SCAN, and a calculation can end in one that is up to 0.1 eV per atom above the lowest, with another gap and another ranking of the magnetic orders.", "r²SCAN puts the filled 5f levels of plutonium too high and the empty ones too low, so the real gap may be much wider than r²SCAN's.", "r²SCAN+rVV10 can choose the wrong magnetic order, or give one to a crystal that really has none."], "caution": "The crystal's structure or ground state is in some doubt; see the notes after the results.", "values": {"band_gap_eV": 2.21, "gap_type": "indirect", "valence_top_at": "Γ", "conduction_bottom_at": "near k = (0.44, 1, 0)", "least_direct_gap_eV": 2.52, "least_direct_gap_at": "zone-boundary point k = (0, 1, 0)", "band_gap_with_spin_orbit_eV": null}, "structure": {"cell": {"a": 4.02, "b": 13.795, "c": 10.822}, "sites": [["Tl", "4c", 0, 0.2539, 0.25], ["Zn", "4c", 0, 0.5405, 0.25], ["Pu", "4a", 0, 0, 0], ["S", "4c", 0, 0.9411, 0.25], ["S", "8f", 0, 0.3714, 0.5698]], "relaxed_in": "r²SCAN+rVV10", "starting_structure": "a calculated one from the Alexandria database"}, "ground_state": {"method": "r²SCAN+rVV10", "program": "dft", "energy_above_hull_meV_per_atom": 53, "band_gap_eV": 0.51, "band_gap_with_spin_orbit_eV": 0.4, "magnetic_order": "ferromagnetic", "kind_of_order_is_decided_in_this_method": false}, "notes_on_the_results": {"notes": ["Both edges belong to the majority spin.", "HSE06 with spin–orbit coupling isn't set up here for magnets. The change that the coupling makes in r²SCAN+rVV10 would leave a gap of 2.11 eV, but what it does to this partly filled shell there needn't hold in HSE06.", "The remaining notes are on the crystal's structure and ground state.", "The ground state's moments on plutonium are the spins alone, without the orbital moments that spin–orbit coupling brings. The real moments on plutonium, and their order, may be quite different, or they may vanish.", "The magnetic order is undecided, since the lowest states are too close to rank with confidence."]}, "run_times": {"this_property": ["HSE06 single point with band energies, 2 runs (12 atoms, 24 k-points, bands at 5 k-points, spin-polarised): 4.6 to 4.8 min each on 16 vCPUs (Intel Xeon).", "PBEsol+U single point, 2 runs (12 atoms, 12 k-points, spin-polarised): 11 to 18 s each on 4 vCPUs (Intel Xeon).", "PBEsol+U search for the lowest filling of the orbitals (12 atoms, 12 k-points, spin-polarised, light settings): 55 s on 4 vCPUs (Intel Xeon).", "Together these used 2.6 vCPU-hours."]}}